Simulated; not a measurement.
{"formula": "Li2BeI4", "space_group": "I-42m", "property": "refractive index and optical absorption", "method": {"name": "r²SCAN+rVV10 by independent particles, moved to HSE06's gap, without excitons, local fields, phonons or spin–orbit coupling", "program": "dft", "known_error": "In our tests on 54 crystals with direct gaps over 1.2 eV, it missed the refractive index measured below the gap by 3% on average, while Abbe numbers were about a quarter too high, and absorption near the edge was often only half the measured."}, "notes": ["If p, d or f levels of I form a band edge, spin–orbit coupling mixes them, which can brighten a weak or forbidden transition, though not one that parity forbids.", "The onsets rest on HSE06's gap, which is too narrow in such halides, and leave out excitons, which lower a real edge and so take back part of that error. In our tests on five, that gap lay from 1.5 eV under the measured edge of absorption to 0.3 above it.", "The remaining notes are on the crystal's structure and ground state.", "The gap of a halide in r²SCAN+rVV10 is typically 25 to 35% too narrow, by our tests.", "With spin–orbit coupling a gap in r²SCAN+rVV10 is usually too narrow, so it needn't be nearer the real one than the gap without."], "caution": "Some of these results are doubtful; see the notes after them.", "values": {"refractive_index_at_long_wavelengths": 1.89, "electronic_permittivity": 3.56, "refractive_index_at_589_nm": 1.93, "birefringence_at_long_wavelengths": 0.002, "birefringence_at_589_nm": 0.002, "abbe_number": 28, "onset_of_direct_absorption_at_1_per_μm_eV": 5.68, "onset_above_band_gap_eV": 0.37, "onset_of_direct_absorption_at_10_per_μm_eV": 5.96, "direct_absorption_at_589_nm_per_μm": 0, "efficiency_of_an_ideal_solar_cell_0.5_μm_thick_by_direct_absorption_percent": 0.0}, "structure": {"cell": {"a": 6.329, "c": 11.492}, "sites": [["Li", "4d", 0, 0.5, 0.25], ["Be", "2a", 0, 0, 0], ["I", "8i", 0.2282, 0.2282, 0.1141]], "relaxed_in": "r²SCAN+rVV10", "starting_structure": "a calculated one, made by putting other elements into a structure from the Materials Project or the Crystallography Open Database and relaxing it with the learned potential PET-OMat"}, "ground_state": {"method": "r²SCAN+rVV10", "program": "dft", "energy_above_hull_meV_per_atom": 12, "magnetic_order": "none"}, "notes_on_the_results": {"notes": ["Every transition is moved up by 0.56 eV, which makes the least direct gap 5.31 eV, as in HSE06. That is also its band gap.", "The transition across r²SCAN+rVV10's least direct gap, at Γ, is forbidden or nearly so: its Kane energy 2|p|²/m is under 0.01 eV. The first transition at that point whose mean Kane energy is 1 eV or more lies 0.35 eV higher.", "Direct absorption that is under 1 per μm, but can still matter in a thick piece, begins at the least direct gap of 5.31 eV.", "The polarisations' onsets lie close together: their spread, from where one reaches 1 per μm to where all do, is 0.04 eV.", "Up to 12 eV, the mean ε₂, smoothed by 0.1 eV, has peaks of 8.3 at 7.6 eV and 8.4 at 8.3 eV.", "Spin–orbit coupling, which is left out, narrows the least direct gap by 0.36 eV, and may move the onsets by as much."]}, "run_times": {"this_property": ["HSE06 single point with band energies (7 atoms, 3×3×3 k-mesh, bands at 9 k-points): 15 s on 16 vCPUs (AMD EPYC).", "r²SCAN+rVV10 single point with independent-particle optics (7 atoms, 75 k-points, 79 bands, k·p interpolation between the k-points): 49 s on 4 vCPUs (Intel Xeon).", "r²SCAN+rVV10 single point with independent-particle optics (7 atoms, 75 k-points, 1 k-point for the optics, 22 empty bands): 38 s on 4 vCPUs (Intel Xeon).", "Together these used 9.8 vCPU-minutes."]}}